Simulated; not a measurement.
{"formula": "CsNa2TiBr6", "space_group": "P1", "property": "band gap", "method": {"name": "HSE06, without phonons or spin–orbit coupling", "program": "dft", "known_error": "In our tests on 44 magnetic insulators of 3d metals, HSE06 missed the measured gap, mostly an edge of absorption, by 0.7 eV on average, and was usually too wide."}, "notes": ["The least direct gap is taken within one spin.", "HSE06's band edges were sought on its k-mesh, at points where the ground state's bands lie at or near their edges, and where its own levels pointed to a narrower gap. So a place that symmetry doesn't fix is usually taken from those bands, and is only rough.", "Excitations within a partly filled d shell can absorb light far below this gap.", "Coordinates of k are in the reciprocal axes of the conventional cell.", "The remaining notes are on the crystal's structure and ground state.", "r²SCAN+U+rVV10 can choose the wrong magnetic order, or give one to a crystal that really has none.", "A U can give moments to a compound with one d electron that really has none, as it does the metal SrVO₃, and VO₂, whose ions really pair."], "caution": "The crystal's structure or ground state is in some doubt; see the notes after the results.", "values": {"band_gap_eV": 2.64, "gap_type": "indirect, but nearly direct", "valence_top_at": "near k = (0.21, 0.49, −0.13)", "conduction_bottom_at": "zone-boundary point k = (0, 0.5, 0)", "least_direct_gap_eV": 2.66, "least_direct_gap_at": "near k = (0.17, 0.5, −0.07)", "sizes_of_the_largest_moments_within_atomic_spheres_μB": {"Ti": 0.88}}, "structure": {"cell": {"a": 7.352, "b": 7.36, "c": 7.949, "alpha": 62.69, "beta": 62.6, "gamma": 60.2}, "sites": [["Cs", "1a", 0, 0, 0], ["Na", "1a", 0.2087, 0.2029, 0.3783], ["Na", "1a", 0.7323, 0.7409, 0.7884], ["Ti", "1a", 0.5485, 0.5489, 0.3525], ["Br", "1a", 0.1675, 0.7601, 0.5694], ["Br", "1a", 0.423, 0.5189, 0.1122], ["Br", "1a", 0.4851, 0.1711, 0.5754], ["Br", "1a", 0.5187, 0.9447, 0.1114], ["Br", "1a", 0.7602, 0.4911, 0.573], ["Br", "1a", 0.9451, 0.4239, 0.1125]], "relaxed_in": "r²SCAN+U+rVV10 (U = 1.4 eV on Ti)", "starting_structure": "a calculated one from the Alexandria database"}, "ground_state": {"method": "r²SCAN+U+rVV10", "program": "dft", "energy_above_hull_meV_per_atom": 78, "band_gap_eV": 1.69, "magnetic_order": "ferromagnetic", "kind_of_order_is_decided_in_this_method": false}, "notes_on_the_results": {"notes": ["At their nearest, the two edges' k-points lie 0.29 Å⁻¹ apart.", "Both edges belong to the majority spin.", "The remaining notes are on the crystal's structure and ground state.", "The magnetic order is undecided, since the lowest states are too close to rank with confidence. The spins lie 7.4 Å or more apart and hardly couple, so they would be paramagnetic at all but the lowest temperatures.", "The gap depends on the order: in r²SCAN+U+rVV10 and on the same k-points, another state, with opposed spins and no net moment, has a gap that is 0.10 eV wider."]}, "run_times": {"this_property": ["HSE06 single point with band energies (10 atoms, 3×3×3 k-mesh, bands at 9 k-points, spin-polarised): 2.8 min on 16 vCPUs (Intel Xeon)."]}}